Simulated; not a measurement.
{"formula": "Tl2YNpSe4", "space_group": "P2/m", "property": "band gap", "method": {"name": "HSE06, without phonons or spin–orbit coupling", "program": "dft", "known_error": "We have no test on such magnets, and in our tests on four magnetic dioxides of actinides HSE06 missed the measured gap by 0.3 eV on average."}, "notes": ["Whether the gap is direct is judged in the zone of the magnetic cell, which is twice as large as the crystal's primitive cell and folds its bands.", "Spin–orbit coupling, which is left out, splits a partly filled f shell, and may change this gap markedly.", "The remaining notes are on the crystal's structure and ground state.", "A partly filled 5f shell has several states in r²SCAN, and a calculation can end in one that is up to 0.1 eV per atom above the lowest, with another gap and another ranking of the magnetic orders.", "The ground state's moments on neptunium are the spins alone, without the orbital moments that spin–orbit coupling brings. The real moments on neptunium, and their order, may be quite different, or they may vanish.", "r²SCAN puts the filled 5f levels of neptunium too high and the empty ones too low, so the real gap may be much wider than r²SCAN's.", "r²SCAN+rVV10 can choose the wrong magnetic order, or give one to a crystal that really has none."], "structure": {"cell": {"a": 7.291, "b": 4.202, "c": 8.03, "beta": 107.56}, "sites": [["Tl", "1a", 0, 0, 0], ["Tl", "1e", 0.5, 0.5, 0], ["Y", "1f", 0, 0.5, 0.5], ["Np", "1g", 0.5, 0, 0.5], ["Se", "2m", 0.2301, 0, 0.707], ["Se", "2n", 0.2575, 0.5, 0.2908]], "relaxed_in": "r²SCAN+rVV10", "starting_structure": "a calculated one from the Alexandria database"}, "values": {"band_gap_eV": 1.84, "gap_type": "direct", "least_direct_gap_eV": 1.84, "band_gap_with_spin_orbit_eV": null}, "ground_state": {"method": "r²SCAN+rVV10", "program": "dft", "energy_above_hull_meV_per_atom": 3, "band_gap_eV": 1.08, "band_gap_with_spin_orbit_eV": 0.9, "magnetic_order": "antiferromagnetic"}, "notes_on_the_results": {"notes": ["HSE06 with spin–orbit coupling isn't set up here for magnets. The change that the coupling makes in r²SCAN+rVV10 would leave a gap of 1.66 eV, but what it does to this partly filled shell there needn't hold in HSE06."]}, "run_times": {"this_property": ["HSE06 single point with band energies, 2 runs (16 atoms, 18 k-points, bands at 7 k-points, spin-polarised): 11 to 16 min each on 16 vCPUs.", "PBEsol+U single point, 2 runs (16 atoms, 6 k-points, spin-polarised): 8 s to 3.3 min each on 4 vCPUs.", "PBEsol+U search for the lowest filling of the orbitals (16 atoms, 6 k-points, spin-polarised, light settings): 2.6 min on 4 vCPUs (Intel Xeon).", "Together these used 7.5 vCPU-hours."]}}